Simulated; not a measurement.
{"formula": "Ba3SnO", "space_group": "Imma", "property": "surface energy and work function", "of": {"face": "(1 0 1)", "terminations": ["half a plane of Ba, with Ba2O2 at 0.12 Å beneath it as cut", "half a plane of Ba, with Ba2Sn2 at 2.60 Å beneath it as cut"]}, "method": {"name": "r²SCAN+rVV10 on a slab", "program": "dft", "known_error": "In our r²SCAN tests, work functions were 0.2 eV too low on average and up to 0.7 (37 faces of 16 crystals), and five elements' mean surface energies within 21% of measurement; compounds' are untested."}, "notes": ["The surface stress is rough: in our test on one face of a metal, it went from 0.8 to 1.9 N/m with the mesh and the thickness.", "The cut leaves half of one plane on each side, and a face that ends in a whole plane can have very different values.", "The cut breaks 13.5 Ba–Sn (3.69 to 4.01 Å) and 5.1 Ba–O (2.72 Å) bonds per nm², for the two new faces together.", "The slab's two sides differ, so its energy and stress are their means, and any pair of numbers is in the order of the terminations.", "The slab is bare and stoichiometric. A learned potential (PET-OMat) chose its cut and starting positions, from which r²SCAN+rVV10 relaxed it, with its middle held. A reconstruction may have been missed, and no other thickness was tried.", "The values leave out spin–orbit coupling."], "caution": "The crystal's structure or ground state is in some doubt; see the notes after the results.", "values": {"mean_surface_energy_J_per_m2": 0.8, "work_function_eV": [2.32, 2.31], "mean_tensile_surface_stress_averaged_over_directions_N_per_m": 0.6, "outer_atoms_move_out_from_slab_middle_A": [{"Ba": 0.15}, {"Ba": -0.51}]}, "structure": {"cell": {"a": 7.686, "b": 10.868, "c": 7.695}, "sites": [["Ba", "4e", 0, 0.25, 0.0211], ["Ba", "8g", 0.25, 0.5106, 0.25], ["Sn", "4e", 0, 0.25, 0.5002], ["O", "4a", 0, 0, 0]], "relaxed_in": "r²SCAN+rVV10", "starting_structure": "a guess, made by putting other elements into another crystal's structure, and relaxing or resizing it with learned potentials", "slab": {"atoms": 60, "thickness_A": 16.3, "surface_cell": {"a": 7.69, "b": 15.37, "gamma": 90.0}}}, "ground_state": {"method": "r²SCAN+rVV10", "program": "dft", "energy_above_hull_meV_per_atom": 0, "magnetic_order": "none"}, "notes_on_the_results": {"notes": ["Another cut of this face gives 0.77 J/m², as the mean of its two sides.", "The remaining notes are on the crystal's structure and ground state.", "The crystal's relaxation began in space group Pnma with 20 atoms in the primitive cell, and ended within 0.03 Å of the higher symmetry of space group Imma.", "The ground state's bands, in r²SCAN+rVV10, touch or overlap only slightly, and that functional can close a real gap."]}, "run_times": {"this_property": ["The learned potential PET-OMat, first guess at the structure, which DFT may not use (10 atoms): 8 s on 4 vCPUs (AMD EPYC).", "The learned potential PET-OMat, screening and relaxations of candidate slabs, 3 runs (at most 112 atoms): from 42 s (1 face) to 5.3 min (12 faces) on 16 vCPUs, summing to 7.3 min.", "r²SCAN+rVV10 relaxation in a fixed cell, 6 runs (cell with vacuum): from 38 s (20 atoms, 25 k-points, 5 steps) to 4.3 min (60 atoms, 15 k-points, 7 steps) on 16 vCPUs (AMD EPYC), summing to 11 min.", "r²SCAN+rVV10 single point, 11 runs: from 26 s (10 atoms, 704 k-points) to 2.9 min (60 atoms, 32 k-points, cell with vacuum) on 16 vCPUs, summing to 15 min.", "r²SCAN+rVV10 single point with band energies (30 atoms, 40 k-points, bands at 17 k-points, cell with vacuum): 80 s on 16 vCPUs (AMD EPYC).", "Together these used 9.3 vCPU-hours.", "These runs were for 6 cuts of its faces together."]}}